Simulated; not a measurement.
{"formula": "ScHfPd4Ga2", "space_group": "P-6m2", "property": "optical response and colour of a metal", "method": {"name": "r²SCAN", "program": "dft", "known_error": "In our tests on 21 metals, its reflectance near 633 nm missed the measured one by 4 percentage points in the median, but by 19 to 28 in copper, TiN and AuAl₂, and in an earlier test by 38 in VN."}, "notes": ["The spectrum is that of independent particles, without local fields or spin–orbit coupling. The free electrons' damping isn't calculated, but taken as 0.1 eV. The transitions between bands are smeared by 0.1 eV, and their lifetimes, which would smooth peaks and dips, are left out.", "A reflectance is a flat surface's at normal incidence, and the colour is that of its mirror reflection in daylight. They and ε are means over polarisations. The film is free-standing and has that mean ε, and the sunlight is AM1.5G. The sphere is far smaller than the wavelength, and a value for a range is a mean over photon energy. The dip is the lowest clear local minimum from 390 to 750 nm, and its place is only rough.", "The lowest plasmon is taken as the first energy at which ε₁ rises through zero with an ε₂ under 2, or under 5 if that zero is sharp. The strongest peak of energy loss can lie far higher. Over 8 eV ε₁ often grazes zero, so the plasmon can be many eV wide, and another zero could have counted. Its energy hasn't been tested against measurement."], "values": {"unscreened_plasma_energy_of_free_electrons_eV": 4.71, "least_unscreened_plasma_energy_over_polarisations_eV": 3.24, "polarisation_of_plasmon_and_onset": "across c", "lowest_plasmon_eV": 13.01, "interband_onset_eV": null, "reflectance_percent": {"450 nm": 47, "550 nm": 34, "633 nm": 40, "650 nm": 44}, "permittivity_at_633_nm": {"ε1": 0.78, "ε2": 7.7}, "dip_in_reflectance": {"wavelength_nm": 580, "reflectance_percent": 33}, "interband_ε2": {"0.5 eV": 73, "0.75 eV": 29, "1 eV": 23, "1.25 eV": 16, "1.5 eV": 11, "2 eV": 7.3, "3 eV": 15, "5 eV": 8.6}, "colour_CIELAB": {"L*": 66, "a*": 8, "b*": -13, "C*": 15}, "sunlight_absorbed_by_an_opaque_piece_percent": 44, "daylight_through_a_10_nm_film_percent": 44, "width_of_hyperbolic_range_eV": 0.0, "absorption_of_a_small_sphere_in_water_um2_per_um3": {"400 to 700 nm": 17, "700 to 1350 nm": 6.9}, "mean_interband_ε2_from_800_to_2500_nm": 25}, "structure": {"cell": {"a": 4.272, "c": 8.553}, "sites": [["Sc", "1a", 0, 0, 0], ["Hf", "1d", "1/3", "2/3", 0.5], ["Pd", "2g", 0, 0, 0.3393], ["Pd", "2h", "1/3", "2/3", 0.1666], ["Ga", "2i", "2/3", "1/3", 0.2444]], "relaxed_in": "r²SCAN", "starting_structure": "a calculated one from the Open Quantum Materials Database"}, "ground_state": {"method": "r²SCAN", "program": "dft", "energy_above_hull_meV_per_atom": 26, "magnetic_order": "none"}, "notes_on_the_results": {"notes": ["The free electrons' plasma energy is 4.71 eV (5.3 across c and 3.2 along c). The plasmon is given for light polarised across c, where the crystal conducts best. That polarisation's ε₁ first rises through zero at 2.04 eV, but with an ε₂ of 6.4 that is too damped to count as a plasmon. The lowest zero that is sharp, or has little loss, is the plasmon at 13.01 eV.", "Up to 8 eV, the mean ε₂ of the transitions between bands has local peaks of 18 at 2.8 eV and 5.5 at 7.4 eV. For light polarised across c, the ε₂ of the transitions between bands is already over 1 at 0.3 eV, the lowest energy that is looked at, so no onset is given. A clear window, in which it stays under 1 just above the plasmon, is looked for only where the plasmon lies under 5 eV.", "At 633 nm, by axis, ε is −1.8 + 6.4i across c and 6.0 + 10i along c. Depending on the polarisation, it reflects 42% across c and 36% along c, a contrast of 6 points.", "Between 0.5 and 5 eV, a small sphere of it in water absorbs with its most prominent peak at 1.91 eV, where its cross-section for each volume is 25 μm² per μm³ and ε is −2.9 + 6.5i for the polarisation that absorbs most. By 5 eV that cross-section has risen further, to 62. The sphere's plasmon needs ε₁ near −3.5 and a small ε₂.", "From 0.87 eV to 2.04 eV, ε₁ is negative for one polarisation and positive for another, and that is the widest of several such stretches. But to count as hyperbolic it has to be larger in size than ε₂ in both, and no such range is 0.05 eV wide. Within that stretch it comes nearest at 1.90 eV, where ε is −3.1 + 6.5i across c and 5.1 + 11i along c."]}, "run_times": {"this_property": ["r²SCAN single point with independent-particle optics (8 atoms, 500 k-points, 140 bands, k·p interpolation between the k-points): 1.7 min on 4 vCPUs (AMD EPYC)."]}}